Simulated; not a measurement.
{"formula": "Ca2InRuO6", "space_group": "C2/m", "property": "dielectric response", "method": {"name": "r²SCAN finite displacements for the vibrations and the Born charges, by forces and Berry phases, and HSE06 perturbation theory for the electronic permittivity, at 0 K, in its magnetic order and averaged over that order's domains", "program": "dft", "known_error": "In our tests of this method on magnetic insulators in which HSE06 gave a value, most of them with a U, the electronic permittivity was typically 5% from the measured one (12 crystals, whose mean errors reached 10%), and the static one typically 7% (15, many measured at room temperature, whose mean errors reached 21%), but no tested crystal had a moment on a 4d or 5d metal."}, "notes": ["Perturbation theory here doesn't take r²SCAN with spin, so the electronic permittivity is HSE06's, on the same structure.", "The indices and the reflectance, at normal incidence, hold well below the gap and above the vibrations, and the polarisability is by Clausius and Mossotti's relation. A single permittivity is a mean over directions, and the single index and the reflectance follow from the mean electronic permittivity. The principal indices are listed lowest first, and the birefringence is their spread.", "Tensors have x along a and y in the plane of a and b, and a Born tensor is that of the atom at its site's listed position, with a row for each direction of the field. An element's sites are numbered in the structure's order.", "The listed frequencies are harmonic, at Γ and transverse, with each degenerate set given once. Stability away from Γ wasn't calculated.", "The remaining notes are on the crystal's structure and ground state.", "r²SCAN can choose the wrong magnetic order, or give one to a crystal that really has none."], "caution": "Some of these results are doubtful; see the notes after them.", "values": {"static_permittivity": 26.2, "electronic_permittivity": 5.06, "ionic_permittivity": 21.2, "refractive_index": 2.25, "principal_refractive_indices": [2.232, 2.241, 2.276], "birefringence": 0.044, "reflectance_below_the_gap": 0.148, "electronic_polarisability_Å3_per_formula_unit": 16.9, "static_permittivity_tensor": [[20.5, 0, 2.3], [0, 42.4, 0], [2.3, 0, 15.7]], "electronic_permittivity_tensor": [[5.07, 0, 0.1], [0, 5.02, 0], [0.1, 0, 5.08]], "born_charges_e": [{"site": "Ca", "mean": 2.47, "tensor": [[2.46, 0, 0.08], [0, 2.47, 0], [-0.27, 0, 2.47]]}, {"site": "In", "mean": 4.43, "tensor": [[4.34, 0, -0.72], [0, 4.41, 0], [0.9, 0, 4.54]]}, {"site": "Ru", "mean": 6.09, "tensor": [[6.33, 0, 0.76], [0, 5.97, 0], [-0.57, 0, 5.99]]}, {"site": "O1", "mean": -2.59, "tensor": [[-2.8, 0, -1.36], [0, -1.51, 0], [-1.16, 0, -3.48]]}, {"site": "O2", "mean": -2.57, "tensor": [[-2.5, 0.97, 0.63], [1.13, -3.07, -0.79], [0.63, -0.76, -2.13]]}], "infrared_active_frequencies_cm-1": [88, 183, 197, 211, 222, 259, 266, 310, 337, 354, 363, 404, 541, 577, 624], "permittivity_that_each_adds": [9.4, 0.27, 0.9, 2.84, 0.49, 1.15, 0.49, 0.11, 0.67, 0.45, 1.23, 0.92, 0.79, 0.89, 0.55], "other_optical_frequencies_cm-1": [108, 133, 208, 231, 235, 326, 393, 398, 445, 529, 556, 755], "highest_polar_longitudinal_frequency_cm-1": 774}, "structure": {"cell": {"a": 9.55, "b": 5.582, "c": 5.591, "beta": 124.46}, "sites": [["Ca", "4i", 0.2475, 0, 0.725], ["In", "2a", 0, 0, 0], ["Ru", "2d", 0, 0.5, 0.5], ["O", "4i", 0.2659, 0, 0.1557], ["O", "8j", 0.0629, 0.2578, 0.3263]], "relaxed_in": "r²SCAN", "starting_structure": "a calculated one, made by putting other elements into a structure from the Materials Project or the Crystallography Open Database and relaxing it with the learned potential PET-OMat"}, "ground_state": {"method": "r²SCAN", "program": "dft", "energy_above_hull_meV_per_atom": 28, "magnetic_order": "antiferromagnetic"}, "notes_on_the_results": {"notes": ["Of the 21.2 that the ions add to the mean permittivity, 9.40 comes from the vibration at 88 cm⁻¹ (kinetic energy 52% O and 45% Ca) and 2.84 from that at 211 cm⁻¹ (47% Ca, 27% O and 19% In). The polar vibrations' mean frequency, weighted by what each adds and taken over inverse squares, is 124 cm⁻¹.", "The lowest optical vibration's kinetic energy is 52% O and 45% Ca, and the highest one's 100% O.", "Where the gap without exact exchange is narrow or closed, as it is here, HSE06's electronic permittivity can be far off.", "The structure's symmetry forbids piezoelectricity.", "For comparison, the crystal was relaxed again and calculated wholly in PBEsol, with a U of 3.5 eV on Ru. Its volume there is 0.8% smaller. Its gap on the k-mesh is then 1.22 eV. That gives a mean electronic permittivity of 6.45 and a static one of 29.4, with the lowest vibration at 79 cm⁻¹. That relaxation, and any run in PBEsol with phonons or Berry phases, count in this record's times, but not in its values.", "The remaining notes are on the crystal's structure and ground state.", "Without a U, the gap in r²SCAN of a compound with moments on an open d shell can be several times too narrow.", "The ground state leaves out spin–orbit coupling, which is strong on Ru, and can change or remove the moments, and with them the order and any gap."]}, "run_times": {"this_property": ["r²SCAN finite-difference Γ-point phonons with their ground state (20 atoms, 96 k-points, spin-polarised): 3.0 min on one H100 GPU.", "r²SCAN single point with Berry-phase polarisation, 16 runs (20 atoms, 245 k-points, spin-polarised): 23 to 28 s each on one H100 GPU, summing to 6.8 min.", "r²SCAN single point with Berry-phase polarisation, 15 runs (20 atoms, 245 k-points, spin-polarised): 2.4 to 6.1 min each on 16 vCPUs, summing to 51 min.", "HSE06 single point (20 atoms, 36 k-points, spin-polarised): 46 s on 16 vCPUs (AMD EPYC).", "HSE06 DFPT permittivity and Born charges with their ground state (20 atoms, 36 k-points, spin-polarised): 61 min on 32 vCPUs (Intel Xeon).", "PBEsol+U single point, 2 runs (20 atoms, spin-polarised): 14 s (36 k-points) and 53 s (150 k-points) on 4 vCPUs (Intel Xeon 6975P-C).", "PBEsol+U relaxation (20 atoms, 36 k-points, spin-polarised, 5 steps): 14 s on 4 vCPUs (AMD EPYC 9R45).", "PBEsol+U single point with band energies, 2 runs (20 atoms, 150 k-points, spin-polarised): 52 s (bands at 17 k-points) and 61 s (bands at 147 k-points) on 4 vCPUs.", "PBEsol+U single point with band energies, 2 runs (20 atoms, 150 k-points, spin-polarised): 12 s (bands at 34 k-points) and 12 s (bands at 17 k-points) on 16 vCPUs (AMD EPYC).", "PBEsol+U DFPT Γ-point phonons, permittivity and Born charges with their ground state (20 atoms, 96 k-points, 192-point k-mesh for the field's response in a reduced basis, spin-polarised): 3.9 min on one H100 GPU.", "Together these used 47 vCPU-hours and 14 min of an H100."]}}